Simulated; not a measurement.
{"subject": "Diffusion of one Ag adatom on Ru(0001) under 1.5% of biaxial tension", "series": ["Adatoms on Ru(0001) under 1.5% of biaxial tension, in which the adatom changes", "Ag adatoms on Ru(0001), under strain, in which the biaxial strain changes"], "substrate": "The cell has Ru₆₄ and one adatom, in 10.95 × 10.95 Å at 60°, and is 21.9 Å high. It was cut from the hcp crystal (a = 2.697 Å in r²SCAN+rVV10, and r²SCAN+rVV10's c/a of 1.577), with close-packed rows along x, and its lowest 32 atoms are held. The clean slab was relaxed in each semilocal method, also from one random shake, which found nothing lower by over 0.02 eV. No other reconstruction was tried, whatever the real face does.", "method": {"r²SCAN+rVV10": "Plane-wave PAW in the DFT code, with a cutoff of 450 eV (the middle of a smooth one), 3 × 3 k-points centred on Γ, Gaussian smearing of 0.15 eV extrapolated to zero, and a dipole correction. Sites and saddles were run without spin, unless a test of each found a lower magnetic state. Each site and saddle is converged to 0.03 eV/Å on DFT's own forces, and each saddle's DFT curvature along its path is negative or nearly zero, unless a doubt says otherwise. Forces had an SCF tolerance of 1e-6 eV an atom, which is looser than the default. Each energy had the default, and the program's search for lower electronic states.", "PBEsol": "Converged in the same way at its own lattice constant (-0.2%), with a cutoff of 420 eV. Its points began at r²SCAN+rVV10's, and it had no search of its own for other sites or paths.", "RPBE": "Converged in the same way at its own lattice constant (+1.4%), with a cutoff of 420 eV. Its points began at r²SCAN+rVV10's, and it had no search of its own for other sites or paths.", "search": "The learned potential PET-MAD-S v1.6.0, corrected to this case's 10 r²SCAN+rVV10 points, proposed the structures. From 6 unlike places it found 2 sites and traced 1 path between sites, and 4 exchanges with one surface atom, of which DFT followed the lowest if it came within about 0.6 eV of the hops. Every energy here is DFT's, but which sites a saddle joins, and the stability of each point in other directions, rest on that corrected potential. An exchange that DFT didn't follow can still end far below the adatom's lowest site.", "left_out": "The energies have no zero-point or thermal part, and no spin–orbit coupling. The cell is neutral, and the surface has no defects but those named."}, "known_errors": ["No measurement on a strained, capped, alloyed or partly covered metal was compared. Against 87 measured barriers on flat faces, mostly of metals, r²SCAN+rVV10's median error is 26% (0.08 eV), more often too high than too low, which misses our mark of 20%. Between cases that share an adatom or a substrate and differ by over 0.1 eV, it has the right order in 169 of 186 pairs, with a mean error of 47% of the mean difference. The measurements have errors too, and those of different laboratories sometimes differ severalfold. On the 67 that all three have, the median errors are 25% in r²SCAN+rVV10, 26% in PBEsol and 19% in RPBE.", "Against 26 measured adsorption energies of metal atoms, nearly all on metals, r²SCAN+rVV10's median error is 26% (0.53 eV; always guessing the measured median gives 15%), and it binds too strongly in 21. That misses our mark of 10%.", "A harder search from other starts, begun on another potential, was made for 24 random cases of this sort. It changed none of 31 barriers by over 0.03 eV, and 2 more had a value in only one of the searches. Rearranged structures are only met by chance, and it met one over 0.1 eV below the usual search's lowest in 1 of those cases. In one its lowest site was 1.6 eV (20%) higher.", "In 15 random cases on flat metals, two more layers with a finer k-mesh and more vacuum changed barriers by a mean of 0.01 eV (2% of their mean size) and at most 0.03 eV, and adsorption energies by a mean of 0.04 eV (1% or less of their mean size) and at most 0.14 eV. In 1 case the larger cell gave no barrier. In one more the two cells' lowest sites were unlike structures, 2.8 eV apart.", "In 11 random cases on flat metals, a wider cell changed barriers by a mean of 0.01 eV (3% of their mean size) and at most 0.07 eV, and adsorption energies by a mean of 0.04 eV (1% of their mean size) and at most 0.11 eV. In one more the two cells' lowest sites were unlike structures, 1.1 eV apart."], "meanings": "An adsorption energy is from the clean slab and the free atom, and is negative where the atom binds. A barrier for hopping is the highest saddle on the lowest route that was found from the adatom's lowest site to a copy of it, less that site's energy. A structure counts as rearranged, and not as a site, if an atom of the slab has left its place, or if the adatom lies over 2 Å below where it would touch the slab from above (by covalent radii).", "doubts": ["Some of these results are doubtful; see the notes after them."], "energies_eV": {"barrier for hopping, in the easiest direction": {"r²SCAN+rVV10": 0.075, "PBEsol": 0.081, "RPBE": 0.058}, "adsorption energy": {"r²SCAN+rVV10": -3.03, "PBEsol": -2.975, "RPBE": -2.158}}, "agreement_between_methods": ["The barrier for hopping spans 0.023 eV among these 3 methods, or 32% of their mean size.", "The adsorption energy spans 0.872 eV among these 3 methods, or 32% of their mean size.", "They agree on the sign of each energy that more than one of them gives."], "rates_per_second": {"about": "At 25, 100, 250 and 400 °C, for crossing one copy of that saddle from the site that its barrier counts from, by transition-state theory with no tunnelling or recrossing. Every method takes r²SCAN+rVV10's prefactors, which treat the adatom alone, on a held slab, as a quantum harmonic oscillator. The prefactors haven't been checked against measurements, and an error of 0.1 eV in a barrier changes a rate 49-fold at 25 °C and 5.6-fold at 400 °C.", "hopping, in the easiest direction": {"prefactor": "1.2e12, 1.2e12, 1.2e12, 1.2e12 (from vibrations of 1.6, 1.6 and 4.1 THz at the site, and 2.1 and 4.2 THz across the saddle)", "note": "The barrier is under 3 kT from 25 °C in r²SCAN+rVV10 and RPBE, and from 100 °C in PBEsol. The motion is then no longer by separate hops, and the rate is only a scale.", "r²SCAN+rVV10": "6.3e10, 1.1e11, 2.2e11, 3.2e11", "PBEsol": "5.0e10, 9.4e10, 1.9e11, 2.9e11", "RPBE": "1.2e11, 1.9e11, 3.2e11, 4.3e11", "fastest_over_slowest": "2.4, 2, 1.7, 1.5"}}, "routes_in_r²SCAN+rVV10": {"barrier for hopping, in the easiest direction": "Routes of this height span the whole plane. On the corrected potential one of them has 2 moves, of 1.6 and 1.6 Å, and advances by (1.4, 2.4) Å."}, "sites_and_saddles_in_r²SCAN+rVV10": {"lowest site": {"place": "an hcp hollow (above an atom of the second layer)", "nearest_neighbours_A": "3 Ru at 2.73", "height_over_the_clean_slab's_outermost_atom_A": 2.21, "most_displaced_atom_of_the_slab": "Ru, by 0.03 Å", "adatom's_Bader_charge_e": 0.02, "adatom's_Hirshfeld_moment_muB": 0.0, "change_in_the_work_function_eV": -0.43, "atoms_around_the_adatom_A": "Ag 0.00 0.00 0.00; Ru 0.00 1.61 -2.21; Ru -1.39 -0.80 -2.21; Ru 1.39 -0.80 -2.21; Ru 2.74 1.58 -2.20; Ru -2.74 1.58 -2.20; Ru 0.00 -3.16 -2.20"}, "saddle of the hop": {"energy_over_the_lowest_site_eV": 0.075, "place": "a bridge", "nearest_neighbours_A": "2 Ru at 2.66", "height_over_the_clean_slab's_outermost_atom_A": 2.24, "most_displaced_atom_of_the_slab": "Ru, by 0.04 Å", "adatom's_Bader_charge_e": 0.03, "adatom's_Hirshfeld_moment_muB": 0.0, "change_in_the_work_function_eV": -0.44, "adatom's_rough_share_of_the_motion_along_the_path": 1.0, "atoms_around_the_adatom_A": "Ag 0.00 0.00 0.00; Ru 0.72 1.21 -2.26; Ru -0.69 -1.23 -2.26; Ru -2.02 1.17 -2.22; Ru 2.05 -1.18 -2.22; Ru -0.67 3.55 -2.24; Ru -3.41 -1.20 -2.24; Ru 3.44 1.18 -2.24; Ru 0.70 -3.57 -2.24"}, "other site 1": {"energy_over_the_lowest_site_eV": 0.009, "place": "an fcc hollow (above no atom of the second layer)", "nearest_neighbours_A": "3 Ru at 2.74", "height_over_the_clean_slab's_outermost_atom_A": 2.22, "most_displaced_atom_of_the_slab": "Ru, by 0.02 Å", "adatom's_Bader_charge_e": 0.02, "adatom's_Hirshfeld_moment_muB": 0.0, "change_in_the_work_function_eV": -0.43, "atoms_around_the_adatom_A": "Ag 0.00 0.00 0.00; Ru 1.38 0.80 -2.22; Ru -1.39 0.80 -2.22; Ru 0.00 -1.60 -2.22; Ru 0.00 3.15 -2.21; Ru 2.73 -1.58 -2.21; Ru -2.73 -1.58 -2.21"}}, "clean_surface": {"work_function_eV": {"r²SCAN+rVV10": 5.08, "PBEsol": 5.12, "RPBE": 4.78}, "top_layer's_d_band_centre_from_the_Fermi_level_eV": {"r²SCAN+rVV10": {"Ru": -1.52}}}, "free_atom": {"moment_muB": {"r²SCAN+rVV10": 1.0, "PBEsol": 1.0, "RPBE": 1.0}}, "notes_on_the_results": {"doubts": ["For the saddle of the hop and other site 1, the program warned in r²SCAN+rVV10 that it couldn't rule out a lower magnetic state."]}, "run_times": ["r²SCAN+rVV10 relaxation of a bulk metal in the DFT code (2 atoms): 12 s on 8 vCPUs (AMD EPYC).", "r²SCAN+rVV10 relaxation of a clean slab (64 atoms): 827 s on 16 vCPUs (AMD EPYC).", "search for sites and paths on the learned potential PET-MAD-S v1.6.0 (65 atoms): 175 s on 8 vCPUs (Intel Xeon).", "r²SCAN+rVV10 single points that steer the search in the DFT code, 2 runs (65 atoms): 10 to 22 s each on one H100.", "search for sites and paths on the learned potential PET-MAD-S v1.6.0, corrected to the DFT points so far, 2 runs (65 atoms): 173 to 342 s each on 8 vCPUs (AMD EPYC).", "r²SCAN+rVV10 points that settle a minimum, and its search for lower states, in the DFT code, 2 runs (65 atoms): 88 to 92 s each on one H100.", "r²SCAN+rVV10 points that settle a saddle, and its search for lower states, in the DFT code (65 atoms): 66 s on one H100.", "r²SCAN+rVV10 single point of a clean slab, with the search for lower states, in the DFT code (64 atoms): 818 s on 16 vCPUs (AMD EPYC).", "r²SCAN+rVV10 states of a free atom in the DFT code (1 atoms): 28 s on 8 vCPUs (AMD EPYC).", "r²SCAN+rVV10 single points for the adatom's vibrations in the DFT code, 2 runs (65 atoms): 19 s each on one H100.", "PBEsol relaxation of a bulk metal in the DFT code (2 atoms): 8 s on 8 vCPUs (AMD EPYC).", "PBEsol relaxation of a clean slab, 2 runs (64 atoms): 13 to 172 s each on 16 vCPUs (AMD EPYC).", "PBEsol single point of a clean slab, with the search for lower states, in the DFT code (64 atoms): 170 s on 16 vCPUs (AMD EPYC).", "PBEsol states of a free atom in the DFT code (1 atoms): 9 s on 8 vCPUs (AMD EPYC).", "PBEsol points that settle a minimum, and its search for lower states, in the DFT code, 2 runs (65 atoms): 24 to 25 s each on one H100.", "PBEsol points that settle a saddle, and its search for lower states, in the DFT code (65 atoms): 32 s on one H100.", "RPBE relaxation of a bulk metal in the DFT code (2 atoms): 8 s on 8 vCPUs (AMD EPYC).", "RPBE relaxation of a clean slab, 2 runs (64 atoms): 19 to 198 s each on 16 vCPUs (AMD EPYC).", "RPBE single point of a clean slab, with the search for lower states, in the DFT code (64 atoms): 254 s on 16 vCPUs (AMD EPYC).", "RPBE states of a free atom in the DFT code (1 atoms): 10 s on 8 vCPUs (AMD EPYC).", "RPBE points that settle a minimum, and its search for lower states, in the DFT code, 2 runs (65 atoms): 27 to 35 s each on one H100.", "RPBE points that settle a saddle, and its search for lower states, in the DFT code (65 atoms): 31 s on one H100."]}